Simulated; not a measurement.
{"material": "amorphous Al₀.₅B₀.₅O₀.₉₁N₀.₃₉ on GaN", "family": "amorphous insulators on GaN and silicon carbide", "design": {"channel": "GaN", "host": "Al", "guest": "B", "share": 0.5, "nitrogen": 0.3}, "what": "band alignment of amorphous Al₀.₅B₀.₅O₀.₉₁N₀.₃₉ on GaN(0001)", "method": "The line-up is the mean of 10 stacks in r²SCAN, and the insulator's edges are the median of 6 vibrating cells in dielectric-dependent PBE0. All were quenched with the learned potential PET-MAD. The channel's edges are HSE06's, with spin–orbit coupling. The code is our DFT code, but for the channel's lattice and spin–orbit shift and the permittivity, which are VASP's. The interfaces are abrupt, with no interlayer. A stack has a gap if r²SCAN gives it over 0.3 eV at its one k-point. The others are averaged in, and the barriers are unsound if they are the majority. The optical permittivity is from r²SCAN in VASP.", "check_against_measurements": {"summary": "Barriers for holes were compared with 18 photoemission values from three groups, mostly of simple oxides on GaN. A change of insulator within one group's values was 0.63 eV off, against 1.03 eV for predicting no change, but among the metal oxides alone it was hardly better than predicting no change. Barriers for electrons failed the same check (1.6 eV off, no better than no change), and oxynitrides, the interface's own dipole and the other properties are unchecked.", "properties": {"barrier for holes": {"bar": "missed, with an error in a change of 0.63 eV, where 0.5 was allowed and predicting no change gives 1.03", "least_change_taken_as_resolved": "0.65 eV"}}, "failed": {"barrier for electrons": "an error in a change of 1.63 eV, against a bar of 0.50 and 1.60 for predicting no change"}}, "known_limit": "Against 12 measured cases on GaN and SiC, ten of this method's conduction edges were within about 0.8 eV, as often high as low. MgO's was about 3 eV too low, and that of an oxide of Al and Ti 1.5 eV too high. So a change in the barrier for electrons between insulators was no better than predicting none.", "caveats": ["By our own rule, a cell is partly crystallised if its cations' strongest Bragg peak is over half a perfect crystal's. Glassy ones have 0.15 to 0.4 of it, and some lie between.", "The hybrid's gaps of these glasses can miss those of real films by about 2 eV either way. Silica's is 9.9 eV against a measured 8.9 (Afanas'ev and Stesmans, 2000), and MgO's barriers on GaN are 2.3 eV for holes and 0.1 for electrons, against a measured 1.2 and 2.8 (Supardan and colleagues, 2019)."], "against_photoemission": "This very pair wasn't compared. In the check's Al₂O₃ on GaN, the insulator's conduction edge over the channel's valence edge is 0.13 eV above the median of 3 series of measurements (whose values span 0.8 eV), and the barrier for holes is within 0.1 eV of the median of 2 series of measurements (whose values span 0.8 eV). In the check's Al₀.₆₄Ti₀.₃₆O₁.₆₈ on GaN, the insulator's conduction edge over the channel's valence edge is 1.55 eV above one group's measured value, and the barrier for holes is 0.66 eV above one group's measured value. Nitrogen moves the valence edge, and this design may miss by another amount.", "percent_of_stacks_with_a_gap": 70.0, "channel_gap_ev": 3.154, "values": {"electron_barrier_ev": 3.331, "hole_barrier_ev": 0.308, "insulator_gap_ev": 6.793, "density_g_cm3": 2.321, "optical_permittivity": 2.659}, "standard_errors_of_sampling": {"electron_barrier_ev": 0.164, "hole_barrier_ev": 0.202, "insulator_gap_ev": 0.152, "density_g_cm3": 0.046, "optical_permittivity": 0.023}, "partly_crystallised_but_counted_with_the_rest": {"stacks": "0 of 10", "cells_of_the_glass": "0 of 6"}, "definitions": "The barrier for holes is the channel's valence edge less the insulator's, and that for electrons is the insulator's conduction edge less the channel's. By our own rule, the glass's valence edge passes over one filled level for every 20 anions, which in oxides usually puts it 0.2 to 0.7 eV under the highest, and with nitrogen can put it further. Its conduction edge passes over up to as many empty levels that are spread over fewer than ten atoms.", "run_times": ["r²SCAN and HSE06 on the channel's crystal in our DFT code (4 atoms): 11 s on 16 vCPUs (Intel Xeon).", "melt, quench and vibrations of the glass with PET-MAD, 6 runs (134 atoms): 3,518 to 6,356 s each on 4 vCPUs (AMD EPYC).", "r²SCAN relaxation of the glass in our DFT code, 6 runs (134 atoms): 129 to 418 s each on 16 vCPUs (AMD EPYC, Intel Xeon).", "levels of the glass in our DFT code, once with HSE06 and twice with dielectric-dependent PBE0, 6 runs (134 atoms): 173 to 423 s each on 16 vCPUs (AMD EPYC, Intel Xeon).", "melt and quench of the insulator on the channel with PET-MAD, 10 runs (319 atoms): 717 to 1,908 s each on 16 vCPUs (AMD EPYC, Intel Xeon).", "r²SCAN relaxation of the stack in our DFT code, 10 runs (409 atoms): 470 to 1,843 s each on 16 vCPUs (AMD EPYC, Intel Xeon)."]}